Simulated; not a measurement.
{"compound": "Lu(C12H19N2)3", "formula": "C36H57LuN6", "g_per_mol": 748.9, "ligands_with_charges_guessed_from_their_bond_lengths": {"C12H19N2": "CC(C)N=C(C#CC1CC1)[N-]C(C)C, bound by 2 N in the start"}, "crystal": "This packing is hypothetical. The start is the measured structure of Ho(C12H19N2)3 (at 153 K, Sroor et al., 2015, doi:10.1039/C5NJ00555H; COD 7054823), with its Ho replaced by Lu. A real crystal of the compound, if there is one, may pack or join in another way, which would probably make it less volatile. Some of its sites were disordered, and only one of each was kept. As it's used here, it's in P-1 and is made of molecules, with 2 C36H57LuN6 in a primitive cell.", "method": "Plane-wave PAW DFT in VASP 6.6.1, at 520 eV, without spin–orbit coupling. rev-vdW-DF2 relaxed the crystal, with its cell and in its starting symmetry unless a mode at Γ proved clearly unstable, and the free molecule. r²SCAN-D4, r²SCAN+rVV10 and, in all but the dearest crystals, PBE0-D4 are single points on those structures. The compound is taken to stay this crystal and to evaporate whole: melting, other crystal forms, the loss of a ligand and decomposition weren't calculated, so a value doesn't show that it can be sublimed. Each molecule is in a cube that keeps it over 9 Å from its images, with a dipole correction. The crystal's k-mesh is 2×2×1 for its energies, in a primitive cell of 9.7×12.8×16.9 Å, and repeats over at least 10.5 Å for its relaxation. PBE0's exact exchange is cut off at 7 Å in both phases. No larger or smaller molecule was tried in the vapour. Its vibrations weren't calculated, so it has no vapour pressure, and the crystal's stability is untested.", "known_errors": ["In a check against measurements, rev-vdW-DF2 met our marks for enthalpies and temperatures, but missed our mark for changes between like compounds. They're mostly halides, carbonyls, cyclopentadienyls and β-diketonates, with no amide or alkoxide. Some vibrations, single points and gases' shapes were redone after its first scores.", "On 69 measured crystals the enthalpy's mean error was 13% in rev-vdW-DF2, 13% in r²SCAN-D4, 19% in r²SCAN+rVV10 and 11% in PBE0-D4, with biases of +8%, +3%, +17% and +3%. Part of that is the measurements', as two of one compound differ by 13% on average, in the 39 that have several. In rev-vdW-DF2 the change between 92 like pairs was off by 14 kJ/mol (81% of its mean size), with the right sign in 40 of the 53 changes of 10 kJ/mol or more.", "On 29, the kelvins at which a measured pressure is reached were off by 8%, 12%, 8% and 12%, in that order of methods, and the pressures by a mean 1.0, 1.6, 1.0 and 1.7 powers of ten. For the 16 metal-organics, hypothetical packings included, log10 of the calculated pressure over the measured one averaged +1.2, +1.9, +0.1 and +2.4, and 9 M(acac)3's entropies of sublimation were 12 to 20% too high, which r²SCAN+rVV10's high enthalpies offset.", "Hypothetical packings were off by 24% in 25 enthalpies and 15% in 6 temperatures, in rev-vdW-DF2. The worst temperature, ZrBr4's, was off by -44%.", "A second DFT program, our DFT code, repeated 44 early crystals' static energies on the same structures. It differed by a mean 1.5% in r²SCAN+rVV10, but was always lower in rev-vdW-DF2: by 4 to 7% for compounds with carbon, and by up to 18% for halides.", "In small crystals, 680 eV (six tested) or finer grids (five) moved the static energies by 0.6% at most. Another 3 Å on the least vacuum and the mesh's least repeat (eleven) moved them by up to 0.3%, or 2% in SbI3. A larger cell for the vibrations moved six crystals' entropies by up to 1.6%, and their lowest optical modes by up to 7%, but in 39 whose first cell had forces of over 0.04 eV/Å it moved the entropy by up to 6%, and in 17 of those a low mode by 10 to 58%. ", "For a random 30 early molecules of over 35 atoms, a longer search of the gas's shapes, from another seed, gained at most 0.6 kJ/mol (0.3% of the static energy). "], "spin": {"net_unpaired_electrons": "0", "about": "No other spin of the crystal's own molecule was calculated. The 4f shell of Lu is held in the core, and isn't counted."}, "sublimation": [{"change": "Lu(C12H19N2)3, crystal → Lu(C12H19N2)3, gas", "static_energy_kJ_per_mol": {"rev-vdW-DF2": 202.8, "r²SCAN-D4": 174.3, "r²SCAN+rVV10": 207.3, "PBE0-D4": 163.0, "range": "44.3 kJ/mol, 24% of their mean size"}, "enthalpy_at_298_K_kJ_per_mol_guessed_as_2RT_less": {"rev-vdW-DF2": 197.8, "r²SCAN-D4": 169.3, "r²SCAN+rVV10": 202.3, "PBE0-D4": 158.0, "range": "44.3 kJ/mol, 24% of their mean size"}}], "parts_of_the_first_static_energy_kJ_per_mol": {"parting_the_rigid_molecules_in_rev-vdW-DF2": 223.1, "their_relaxing_in_the_gas_in_rev-vdW-DF2": -20.4, "the_D4_term_of_r²SCAN-D4": 127.6, "the_D4_term_of_PBE0-D4": 205.0}, "in_rev-vdW-DF2": {"mean_bonds_Å": {"relaxed_crystal": {"Lu–N": 2.312}, "gas": {"Lu–N": 2.304}}, "crystal": {"density_g_per_cm3": 1.362, "short_contacts_between_molecules_Å": {"C···H": 2.66, "H···H": 2.14, "C···C": 3.44}, "space_group": "P-1", "hall_symbol": "-P 1", "cell_Å_and_degrees": [9.658, 12.797, 16.87, 101.374, 104.786, 108.226], "fractional_sites": "Lu 0.5382 0.8195 0.7187; N 0.7274 0.9725 0.7062; N 0.7211 0.9659 0.8395; N 0.3313 0.8747 0.6856; N 0.3635 0.7520 0.5799; N 0.6555 0.6896 0.7278; N 0.4386 0.6601 0.7649; C 0.0410 0.2167 0.8585; C 0.0269 0.8018 0.4872; C 0.6186 0.4564 0.8056; C 0.9283 0.1260 0.8298; C 0.1393 0.8043 0.5419; C 0.5764 0.5301 0.7841; C 0.6475 0.0732 0.6056; C 0.8028 0.9537 0.5773; C 0.7317 0.1005 0.9701; C 0.7450 0.9066 0.9691; C 0.2604 0.9590 0.8044; C 0.3574 0.0766 0.7126; C 0.2258 0.5452 0.5033; C 0.4363 0.6686 0.4608; C 0.9174 0.7267 0.8232; C 0.8655 0.7328 0.6707; C 0.3335 0.6522 0.8830; C 0.1582 0.5743 0.7276; C 0.2735 0.3811 0.9797; C 0.3349 0.3325 0.9142; C 0.8651 0.7267 0.3286; C 0.7551 0.6890 0.3754; C 0.7973 0.3518 0.7893; C 0.8565 0.4233 0.8815; C 0.1680 0.3255 0.8862; C 0.9002 0.7993 0.4201; C 0.6825 0.3765 0.8304; C 0.7741 0.0326 0.6466; C 0.7876 0.0083 0.9331; C 0.2639 0.9559 0.7140; C 0.3046 0.6653 0.4960; C 0.8001 0.6746 0.7311; C 0.3152 0.5922 0.7905; C 0.7914 0.0210 0.7917; C 0.2782 0.8100 0.6028; C 0.5545 0.6263 0.7587; H 0.6776 0.1156 0.5581; H 0.6308 0.1343 0.6545; H 0.5366 0.9986 0.5730; H 0.9065 0.9359 0.6040; H 0.8185 0.9943 0.5266; H 0.7030 0.8707 0.5476; H 0.7614 0.1735 0.9436; H 0.6047 0.0635 0.9539; H 0.7854 0.1342 0.0406; H 0.6182 0.8672 0.9529; H 0.7835 0.8401 0.9413; H 0.7997 0.9348 0.0396; H 0.1972 0.8723 0.8065; H 0.3794 0.9917 0.8507; H 0.2026 0.0159 0.8250; H 0.4800 0.1035 0.7524; H 0.3131 0.1404 0.7388; H 0.3532 0.0772 0.6468; H 0.3120 0.5234 0.5466; H 0.1758 0.4788 0.4401; H 0.1324 0.5430 0.5299; H 0.4867 0.7521 0.4498; H 0.3942 0.5996 0.3994; H 0.5290 0.6554 0.5067; H 0.9453 0.8204 0.8453; H 0.8700 0.6876 0.8680; H 0.0255 0.7130 0.8264; H 0.7814 0.6977 0.6047; H 0.9730 0.7212 0.6686; H 0.8914 0.8260 0.6928; H 0.4438 0.6607 0.9285; H 0.2376 0.6033 0.9020; H 0.3329 0.7395 0.8887; H 0.1544 0.6586 0.7244; H 0.0620 0.5296 0.7481; H 0.1397 0.5234 0.6624; H 0.3125 0.4746 0.0046; H 0.2492 0.3342 0.0252; H 0.3508 0.2518 0.9145; H 0.4152 0.3922 0.8929; H 0.8321 0.7636 0.2773; H 0.9397 0.6795 0.3207; H 0.7521 0.6149 0.3986; H 0.6449 0.6999 0.3566; H 0.7937 0.2640 0.7757; H 0.8182 0.3948 0.7412; H 0.9197 0.5162 0.8979; H 0.8919 0.3837 0.9308; H 0.1470 0.3853 0.8507; H 0.8813 0.8801 0.4267; H 0.6082 0.3048 0.8456; H 0.8829 0.1092 0.6818; H 0.9159 0.0482 0.9530; H 0.1432 0.9280 0.6700; H 0.2170 0.6838 0.4502; H 0.7779 0.5812 0.7095; H 0.3215 0.5065 0.7879"}, "gas": {"Lu(C12H19N2)3": {"search": "The learned potential OrbMol-v2 relaxed 40 shaken starts, with any groups turned, and no other isomer tried. DFT relaxed the shape that it has in the crystal's start, and the potential's lowest. The second ended lower, by 0.5 kJ/mol.", "ligand_atoms_at_bonding_distance": "Lu has 6 N", "dipole_D": 1.39, "structure_Å": "Lu -0.072 -0.134 0.042; N 0.867 1.961 -0.299; N 2.193 0.102 -0.272; N -0.224 0.012 2.341; N -1.994 0.605 1.031; N -0.621 -0.989 -2.023; N -0.594 -2.370 -0.209; C 4.213 2.878 -1.121; C -2.564 1.925 4.251; C -1.505 -4.238 -3.110; C 3.231 2.230 -0.807; C -2.022 1.303 3.356; C -1.207 -3.324 -2.362; C -0.367 3.820 0.691; C 0.258 3.864 -1.754; C 4.369 -0.491 0.742; C 3.172 -2.048 -0.839; C 1.305 -1.242 3.754; C 1.550 1.260 3.501; C -4.403 0.163 1.320; C -3.514 1.433 -0.665; C 0.726 -1.137 -4.080; C -0.954 0.705 -3.734; C 0.362 -4.263 1.018; C -1.895 -3.302 1.632; C 6.714 3.249 -0.812; C 6.496 2.899 -2.251; C -3.995 3.929 4.896; C -4.760 2.701 5.282; C -2.721 -4.987 -5.222; C -1.266 -5.279 -5.422; C 5.386 3.607 -1.477; C -3.233 2.661 5.274; C -1.846 -5.292 -4.009; C 0.675 3.407 -0.351; C 3.459 -0.588 -0.490; C 0.566 0.084 3.562; C -3.330 1.144 0.824; C -0.629 -0.761 -3.462; C -0.918 -3.605 0.492; C 2.091 1.431 -0.453; C -1.414 0.622 2.247; C -0.807 -2.228 -1.523; H -0.516 4.911 0.680; H -0.052 3.519 1.702; H -1.334 3.334 0.483; H 1.013 3.573 -2.501; H 0.138 4.959 -1.790; H -0.702 3.403 -2.037; H 4.562 0.559 1.008; H 3.891 -0.982 1.606; H 5.336 -0.987 0.555; H 2.645 -2.541 -0.007; H 2.533 -2.119 -1.733; H 4.107 -2.598 -1.029; H 0.595 -2.077 3.845; H 1.957 -1.440 2.887; H 1.933 -1.215 4.658; H 2.211 1.155 2.625; H 2.174 1.300 4.409; H 1.008 2.214 3.411; H -4.336 -0.781 0.754; H -5.413 0.582 1.181; H -4.264 -0.065 2.387; H -2.771 2.163 -1.022; H -4.520 1.833 -0.869; H -3.384 0.504 -1.246; H 1.524 -0.518 -3.637; H 0.964 -2.195 -3.889; H 0.723 -0.974 -5.171; H -0.194 1.352 -3.266; H -1.936 0.976 -3.319; H -0.963 0.911 -4.816; H 1.041 -4.511 0.187; H 0.130 -5.190 1.567; H 0.890 -3.579 1.702; H -1.455 -2.563 2.323; H -2.136 -4.216 2.199; H -2.831 -2.877 1.238; H 7.379 4.078 -0.570; H 6.688 2.444 -0.078; H 6.319 1.854 -2.505; H 7.008 3.483 -3.016; H -3.946 4.758 5.601; H -3.973 4.211 3.843; H -5.264 2.140 4.496; H -5.245 2.672 6.258; H -3.450 -5.748 -5.503; H -3.058 -3.957 -5.331; H -0.603 -4.449 -5.666; H -0.977 -6.243 -5.841; H 5.237 4.665 -1.712; H -2.746 2.668 6.253; H -1.981 -6.278 -3.555; H 1.630 3.910 -0.102; H 3.991 -0.120 -1.345; H -0.106 0.239 4.430; H -3.448 2.095 1.387; H -1.410 -1.390 -3.936; H -1.405 -4.312 -0.208"}}}, "run_times": ["r²SCAN single point on a molecule, to choose its spin, in VASP (100 atoms): 237 s on 32 vCPUs (Intel Xeon).", "rev-vdW-DF2 relaxation of a crystal and its cell in VASP (200 atoms): 4,341 s on 16 vCPUs (Intel Xeon).", "single points on a crystal, up to r²SCAN+rVV10, in VASP (200 atoms): 2,326 s on 16 vCPUs (Intel Xeon).", "single points on a crystal, up to PBE0, in VASP (200 atoms): 24,328 s on 32 vCPUs (AMD EPYC).", "rev-vdW-DF2 single point on a molecule in its crystal's shape, in VASP (100 atoms): 255 s on 32 vCPUs (AMD EPYC).", "a search of a molecule's shapes, with the learned potential OrbMol-v2 (100 atoms): 576 s on 8 vCPUs (AMD EPYC).", "rev-vdW-DF2 relaxation of a molecule in VASP, 2 runs (100 atoms): 2,947 to 7,343 s each on 32 vCPUs (AMD EPYC).", "single points on a molecule, up to r²SCAN+rVV10, in VASP (100 atoms): 2,133 s on 32 vCPUs (AMD EPYC).", "single points on a molecule, up to PBE0, in VASP (100 atoms): 4,236 s on 32 vCPUs (AMD EPYC)."]}